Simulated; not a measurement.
{"formula": "Na2SrCaCl6", "space_group": "R3", "property": "Bader charges", "method": {"name": "r²SCAN+rVV10, with Bader's analysis of the density", "program": "our DFT code", "known_error": "In our tests on over 100 crystals, our DFT code's and VASP's mean charges of an element differed by 0.01 e in the median, and by about 0.3 e at most, in perchlorates, where our DFT code's match a calculation with all the electrons."}, "notes": ["A Bader charge is not an oxidation state: in a salt it's usually smaller, and in an alloy it also counts how the atoms share the space.", "Our own script averages the atoms' charges, and gives any maximum of the density on a bond between two like atoms of a non-metal or metalloid to those atoms.", "The remaining notes are on the crystal's structure and ground state.", "The gap of a halide in r²SCAN+rVV10 is typically 25 to 35% too narrow, by our tests."], "values": {"mean_charges_e": {"Na": 0.88, "Sr": 1.63, "Ca": 1.61, "Cl": -0.83}, "mean_basin_volumes_Å3": {"Na": 9.2, "Sr": 19.0, "Ca": 13.4, "Cl": 35.8}}, "structure": {"cell": {"a": 7.025, "c": 18.862}, "sites": [["Na", "3a", 0, 0, 0], ["Na", "3a", 0, 0, 0.4961], ["Sr", "3a", 0, 0, 0.2003], ["Ca", "3a", 0, 0, 0.6959], ["Cl", "9b", 0.0156, 0.7115, 0.5999], ["Cl", "9b", 0.0247, 0.3533, 0.764]], "relaxed_in": "r²SCAN+rVV10", "starting_structure": "a calculated one from the Alexandria database"}, "ground_state": {"method": "r²SCAN+rVV10", "program": "our DFT code", "energy_above_hull_meV_per_atom": 35, "magnetic_order": "none"}, "run_times": {"this_property": ["Our DFT code, r²SCAN+rVV10 single point with Bader charges (10 atoms, 162 k-points): 39 s on 4 vCPUs (Intel Xeon)."]}}